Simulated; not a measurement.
{"formula": "V2O5", "space_group": "C2/m", "property": "band gap", "method": {"name": "HSE06, without phonons or spin–orbit coupling, but for the values that name the coupling", "program": "dft", "known_error": "In our tests on 25 oxides of early transition metals to which it gave 2 to 4 eV, HSE06 missed the measured gap, mostly an edge of absorption, by 0.4 eV on average, and was usually too wide."}, "notes": ["Coordinates of k are in the reciprocal axes of the conventional cell."], "caution": "The crystal's structure or ground state is in some doubt; see the notes after the results.", "structure": {"cell": {"a": 11.46, "b": 3.545, "c": 4.395, "beta": 90.1}, "sites": [["V", "4i", 0.1483, 0, 0.1108], ["O", "2a", 0, 0, 0], ["O", "4i", 0.1456, 0, 0.4688], ["O", "4i", 0.3186, 0, -0.0035]], "relaxed_in": "r²SCAN", "starting_structure": "a calculated one from the Open Quantum Materials Database"}, "values": {"band_gap_eV": 3.28, "gap_type": "indirect", "valence_top_at": "zone-boundary point k = (1, 0, −0.5)", "conduction_bottom_at": "zone-boundary point k = (1, 0, 0)", "least_direct_gap_eV": 3.4, "least_direct_gap_at": "zone-boundary point k = (1, 0, −0.5)", "band_gap_with_spin_orbit_eV": 3.28}, "measured": ["Measured on V2O5 (Pmmn): band gap 2.3 eV.", "Measured on V2O5 (Pmmn): band gap 2.34 eV.", "Measured on V2O5 (phase not stated): optical gap 2.2 eV (undoped).", "Measured on V2O5 (Pmmn): smallest direct gap 2.3 eV (powder, diffuse reflectance)."], "ground_state": {"method": "r²SCAN", "program": "dft", "energy_above_hull_meV_per_atom": 13, "band_gap_eV": 2.04, "magnetic_order": "none"}, "notes_on_the_results": {"notes": ["Spin–orbit coupling doesn't change the gap in r²SCAN on this structure, and so is taken not to change HSE06's.", "The remaining notes are on the crystal's structure and ground state.", "The crystal lies 13 meV per atom above another structure of this formula, one from our own calculations in space group P4/n."]}, "run_times": {"this_property": ["HSE06 single point with band energies (7 atoms, 120 k-points, bands at 4 k-points): 12 s on 16 vCPUs (AMD EPYC).", "r²SCAN+SOC single point with band energies (7 atoms, 120 k-points, with a search for the band edges over many further k-points): 7 s on 16 vCPUs (AMD EPYC).", "Together these used 5.1 vCPU-minutes.", "Of these, the runs added for a study of the band edges with spin–orbit coupling (methods run: r²SCAN+SOC) used 1.9 vCPU-minutes.", "A calculation may also rest on runs that weren't added for it."]}}